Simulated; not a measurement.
{"formula": "Ta3Zn3C", "space_group": "Fd-3m", "property": "Bader charges", "method": {"name": "r²SCAN, with Bader's analysis of the density", "program": "our DFT code", "known_error": "In our tests on over 100 crystals, our DFT code's and VASP's mean charges of an element differed by 0.01 e in the median, and by about 0.3 e at most, in perchlorates, where our DFT code's match a calculation with all the electrons."}, "notes": ["Sites are numbered by element in the order of the structure's list, and are given only where an element's atoms differ by 0.05 e or more.", "A Bader charge is not an oxidation state: in a salt it's usually smaller, and in an alloy it also counts how the atoms share the space.", "Our own script averages the atoms' charges, and gives any maximum of the density on a bond between two like atoms of a non-metal or metalloid to those atoms.", "Electrons between the atoms, as in an electride, count as an atom's unless the density has a maximum there.", "The values leave out spin–orbit coupling."], "structure": {"origin_choice": 2, "cell": {"a": 11.661}, "sites": [["Ta", "48f", 0.4446, 0.125, 0.125], ["Zn", "16c", 0, 0, 0], ["Zn", "32e", 0.2069, 0.2069, 0.2069], ["C", "16d", 0.5, 0.5, 0.5]], "relaxed_in": "r²SCAN", "starting_structure": "a calculated one from the Alexandria database"}, "values": {"mean_charges_e": {"Ta": 1.08, "Zn": -0.37, "C": -2.14}, "charges_of_unlike_sites_e": {"Zn1": -0.31, "Zn2": -0.4}, "mean_basin_volumes_Å3": {"Ta": 15.0, "Zn": 14.4, "C": 11.1}}, "ground_state": {"method": "r²SCAN", "program": "our DFT code", "energy_above_hull_meV_per_atom": 0, "magnetic_order": "none"}, "run_times": {"this_property": ["Our DFT code, r²SCAN single point with Bader charges (28 atoms, 6×6×6 k-mesh): 2.6 min on 4 vCPUs (Intel Xeon)."]}}